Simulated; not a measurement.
{"formula": "KNaSb2O4", "space_group": "C2", "property": "effective masses", "method": {"name": "r²SCAN without spin–orbit coupling or phonons, as the bare bands' conductivity masses, averaged over each edge's carriers at 300 K", "program": "The DFT code and BoltzTraP2 26.3.1", "known_error": "In our tests against HSE06 with spin–orbit coupling, r²SCAN's mean masses were 8% off for the electrons of 12 semiconductors and 13% off for the holes of nine, which were mostly too light."}, "notes": ["A carrier's mass is the harmonic mean over directions.", "The distance to the next band is the least at one k-point, among the states within 0.1 eV of the edge.", "Coordinates of k are in the reciprocal axes of the conventional cell.", "The remaining notes are on the crystal's structure and ground state.", "The gap in r²SCAN is typically 20 to 30% too narrow, by our tests."], "structure": {"cell": {"a": 7.532, "b": 8.777, "c": 5.526, "beta": 127.12}, "sites": [["K", "2a", 0, 0, 0], ["Na", "2b", 0, 0.2331, 0.5], ["Sb", "2a", 0, 0.5633, 0], ["Sb", "2b", 0, 0.7553, 0.5], ["O", "4c", 0.1983, 0.6196, 0.4774], ["O", "4c", 0.1987, 0.7048, 0.9856]], "relaxed_in": "r²SCAN", "starting_structure": "a calculated one from the Open Quantum Materials Database"}, "values": {"electron_mass_mₑ": 0.72, "electron_masses_by_direction_mₑ": {"along b": 0.54, "at 19° from a": 0.64, "at 19° from the normal to the ab plane": 1.4}, "electron_density_of_states_mass_mₑ": 0.81, "effective_density_of_conduction_states_at_300_K_per_cm3": 1.8e+19, "conduction_bottom_at": "zone-boundary point k = (0, 1, 0)", "distance_to_the_next_conduction_band_eV": 1.44, "hole_mass_mₑ": 2.2, "hole_masses_by_direction_mₑ": {"along c": 1.1, "along b": 4.4, "normal to the bc plane": 4.8}, "hole_density_of_states_mass_mₑ": 3.8, "effective_density_of_valence_states_at_300_K_per_cm3": 1.8e+20, "valence_top_at": "near k = (0, 0.65, 0)", "distance_to_the_next_valence_band_eV": 0.92}, "ground_state": {"method": "r²SCAN", "program": "dft", "energy_above_hull_meV_per_atom": 20, "magnetic_order": "none"}, "run_times": {"this_property": ["r²SCAN single point with band energies (8 atoms, 60 k-points, bands at 109 k-points): 27 s on 4 vCPUs (Intel Xeon).", "r²SCAN single point with band energies, 4 runs (8 atoms, 60 k-points): from 9 s to 12 s (both of those: bands at 320 k-points) on 16 vCPUs (Intel Xeon), summing to 42 s.", "BoltzTraP2, band interpolation and Boltzmann transport (8 atoms, 2 bands, 619 irreducible k-points): 6 s on 4 vCPUs (Intel Xeon).", "Together these used 13 vCPU-minutes."]}}